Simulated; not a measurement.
{"material": "amorphous Ge₄₃Se₃₆Te₂₁", "nominal_atomic_percent": {"Ge": 43.0, "Se": 36.0, "Te": 21.0}, "how_its_cells_were_made": "A learned potential (a NEP) cooled 6 melts of about 100 atoms (starting temperature 1200 K) at 0.7 K/ps, under 0.3 GPa, and another, PET-MAD, annealed them. VASP, in r²SCAN+rVV10 without spin, then relaxed each glass's atoms and volume at 0 K. The melts were cooled under a load, which was chosen to bring six trial glasses near their measured densities. So fast a quench leaves more disorder than a real glass has, and the composition may really crystallise or unmix.", "cell": "Number 1 of 6. One cell's values scatter about the glass's.", "atoms_in_the_cell": {"Ge": 43, "Se": 36, "Te": 21}, "structure": {"method": "A learned potential's quench, last relaxed in r²SCAN+rVV10 by our DFT code.", "cubic_cell_side_angstrom": 14.425, "positions_angstrom": {"Ge": [[1.14, 1.25, 4.68], [1.35, 4.72, 8.41], [1.91, 8.35, 4.84], [8.07, 4.84, 10.5], [6.31, 5.22, 6.32], [6.89, 11.19, 7.6], [7.62, 8.41, 13.63], [8.87, 8.55, 6.08], [0.64, 0.27, 0.38], [8.84, 1.99, 11.72], [1.21, 1.16, 8.44], [6.72, 10.1, 3.04], [4.76, 11.89, 0.09], [7.69, 13.35, 2.55], [10.15, 5.01, 6.39], [1.8, 8.98, 11.4], [13.68, 9.35, 14.41], [8.85, 2.03, 1.67], [2.03, 2.23, 11.9], [7.25, 4.52, 14.33], [0.72, 5.84, 13.25], [11.07, 0.96, 7.63], [13.7, 2.66, 5.57], [7.52, 2.56, 7.6], [10.51, 11.18, 12.3], [4.03, 11.8, 10.48], [4.28, 14.33, 10.06], [12.21, 7.48, 11.6], [13.56, 11.05, 1.92], [12.32, 8.8, 4.93], [10.27, 7.07, 9.89], [8.82, 11.87, 0.89], [4.29, 8.83, 9.36], [1.95, 4.71, 4.61], [7.18, 0.17, 8.05], [5.29, 9.61, 6.24], [9.69, 4.74, 14.31], [12.34, 7.28, 14.06], [6.55, 0.2, 13.51], [13.34, 8.21, 7.1], [14.41, 13.87, 3.5], [11.27, 11.64, 8.14], [13.57, 14.08, 11.48]], "Se": [[2.24, 0.2, 6.54], [10.66, 3.53, 1.69], [11.5, 1.98, 5.28], [9.17, 0.53, 3.46], [14.21, 6.18, 11.08], [9.72, 2.91, 8.57], [6.83, 12.06, 4.37], [8.89, 9.86, 2.16], [6.72, 3.37, 12.27], [6.81, 14.34, 10.41], [9.18, 13.78, 7.09], [6.48, 8.27, 4.54], [4.72, 7.61, 7.42], [6.07, 10.41, 9.96], [7.61, 3.26, 5.37], [0.69, 13.62, 9.65], [11.05, 12.12, 0.16], [13.44, 5.3, 0.39], [4.97, 9.85, 1.48], [5.41, 13.21, 7.26], [2.69, 10.55, 8.88], [2.94, 4.07, 6.65], [9.01, 0.75, 14.04], [14.35, 12.84, 13.31], [3.08, 6.61, 3.7], [13.98, 4.85, 4.69], [8.31, 6.49, 7.38], [3.2, 10.79, 12.48], [1.22, 7.53, 6.96], [5.98, 4.08, 8.59], [13.04, 0.48, 1.94], [2.71, 2.71, 9.59], [13.92, 2.79, 8.02], [3.61, 7.28, 10.93], [3.47, 0.46, 12.46], [6.78, 3.16, 1.8]], "Te": [[13.67, 10.39, 8.4], [11.15, 13.4, 10.74], [13.79, 12.4, 5.61], [7.54, 7.37, 11.22], [2.59, 2.68, 3.1], [9.9, 7.22, 0.59], [12.23, 6.06, 8.05], [2.81, 4.3, 13.27], [3.18, 10.57, 4.95], [9.73, 9.58, 8.94], [13.83, 2.18, 12.09], [1.65, 8.15, 14.13], [5.49, 14.25, 1.62], [13.06, 10.04, 11.92], [1.58, 12.46, 1.9], [7.24, 11.88, 13.22], [10.63, 4.12, 12.03], [10.53, 7.05, 4.32], [11.35, 11.26, 4.99], [6.03, 6.68, 0.56], [14.28, 8.58, 3.18]]}}, "density": {"method": "The volume that VASP's r²SCAN+rVV10 gave after the learned potential's quench.", "known_error": "It was about 4% under the measured density in 32 chalcogenide glasses and films.", "g_per_cm3": 4.78}, "thermal_conductivity": {"method": "Calculated by the harmonic theory of Allen and Feldman, in r²SCAN+rVV10 without spin, by our plane-wave PAW DFT code. That relaxed the cell's atoms again at its volume, to 0.003 eV/Å, and found its force constants by perturbation theory, at 300 eV and Γ. They were interpolated to 4×4×4 wavevectors, with the long-ranged forces of the Born charges. A mode's diffusivity sums its couplings to the others by the heat flux, and we gave that sum's delta function a Gaussian's standard deviation of 0.38 meV, which is four spacings of the lower half of the modes. The modes have Bose–Einstein statistics, and the structure is frozen at every temperature. Anharmonicity, the long free paths of sound waves, any electrons' heat and a film's interfaces are left out.", "known_error": "It usually reads low, and it failed its check on changes. For about 35 chalcogenide glasses and films at room temperature, it gave a median of about 0.75 of the measured value, and 0.6 to 1.15 for eight in ten. Most bulk selenides read about 0.7, as did Ge₂Sb₂Te₅, the best-measured film, while one laboratory's films and two Te-rich glasses mostly read high. It followed the changes among bulk Ge–Ga–Se glasses, but among like tellurides it did worse than assuming none. Other temperatures are unchecked, and many such glasses soften or crystallise below 600 K.", "at_300_k_w_per_m_k": 0.143, "along_x_y_and_z_at_300_k_w_per_m_k": [0.116, 0.166, 0.146], "by_temperature_w_per_m_k": {"100 K": 0.13, "150 K": 0.137, "200 K": 0.14, "250 K": 0.142, "300 K": 0.143, "400 K": 0.144, "500 K": 0.144, "600 K": 0.144}}, "dielectric_response": {"method": "Perturbation theory in r²SCAN+rVV10 by our DFT code, on one shifted k-point, with the ions' part from the harmonic modes at Γ. One soft mode can dominate that part in a cell.", "known_error": "These weren't checked against measurements, and defect levels in a quenched cell's gap can inflate them. In 99 chalcogenide cells the electronic constant was a median 6% above that of a method in VASP, and the static one 9%. In this cell, the program warned that the k-points may be too few for this response.", "electronic_dielectric_constant": 10.2, "static_dielectric_constant": 17.0, "mean_born_charges_e": {"Ge": 2.03, "Se": -1.7, "Te": -1.24}}, "run_times": ["r²SCAN+rVV10 relaxation, perturbation theory with a field and Allen–Feldman sums in our DFT code (100 atoms): 1,198 s on 16 vCPUs (AMD EPYC)."]}